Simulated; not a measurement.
{"formula": "C12H28N4O2P2", "space_group": "P-1", "property": "effective masses", "method": {"name": "r²SCAN+rVV10 without spin–orbit coupling or phonons, as the bare bands' conductivity masses, averaged over each edge's carriers at 300 K", "program": "The DFT code and BoltzTraP2 26.3.1", "known_error": "We have no test on crystals of molecules or on bands as narrow as its electrons', whose masses depend strongly on the functional, and whose real carriers often hop as small polarons."}, "notes": ["A carrier's mass is the harmonic mean over directions.", "The distance to the next band is the least at one k-point, among the states within 0.1 eV of the edge.", "A density-of-states mass gives the effective density of states at 300 K, and can lie under the conductivity mass where a band isn't parabolic.", "Values are capped at 50 mₑ. A heavier mass is only rough, and the interpolation's noise can make it far too light.", "Coordinates of k are in the reciprocal axes of the conventional cell.", "The remaining notes are on the crystal's structure and ground state.", "In a crystal of molecules, the gap in r²SCAN+rVV10 was typically 35 to 45% narrower than by G₀W₀ in our tests."], "caution": "Some of these results are doubtful; see the notes after them.", "structure": {"cell": {"a": 6.137, "b": 8.088, "c": 8.578, "alpha": 74.47, "beta": 84.43, "gamma": 82.7}, "sites": [["C", "2i", 0.0559, 0.412, 0.0285], ["C", "2i", 0.0924, 0.9687, 0.2877], ["C", "2i", 0.131, 0.3125, 0.9281], ["C", "2i", 0.2689, 0.3846, 0.4778], ["C", "2i", 0.3853, 0.5429, 0.2042], ["C", "2i", 0.4461, 0.0876, 0.2502], ["H", "2i", 0.083, 0.998, 0.6884], ["H", "2i", 0.118, 0.9244, 0.176], ["H", "2i", 0.1136, 0.3571, 0.7986], ["H", "2i", 0.1507, 0.8632, 0.3893], ["H", "2i", 0.1447, 0.3033, 0.5458], ["H", "2i", 0.2115, 0.1836, 0.9741], ["H", "2i", 0.2581, 0.4994, 0.5235], ["H", "2i", 0.3499, 0.5733, 0.0771], ["H", "2i", 0.375, 0.6643, 0.2396], ["H", "2i", 0.4328, 0.3134, 0.4972], ["H", "2i", 0.4963, 0.0529, 0.1352], ["H", "2i", 0.4468, 0.5204, 0.7812], ["H", "2i", 0.5084, -0.0198, 0.3488], ["H", "2i", 0.5262, 0.2001, 0.2509], ["P", "2i", 0.0739, 0.3139, 0.2445], ["O", "2i", 0.1499, 0.6994, 0.6725], ["N", "2i", 0.2088, 0.1182, 0.2745], ["N", "2i", 0.2268, 0.4344, 0.306]], "relaxed_in": "r²SCAN+rVV10", "starting_structure": "a measured one from the Crystallography Open Database"}, "values": {"electron_mass_mₑ": 13, "electron_masses_by_direction_mₑ": {"at 7° from b": 5.7, "at 9° from the normal to the bc plane": 22, "normal to the ab plane": "over 50"}, "electron_density_of_states_mass_mₑ": 11, "effective_density_of_conduction_states_at_300_K_per_cm3": 9.3e+20, "conduction_bottom_at": "zone-boundary point k = (0, 0.5, 0.5)", "distance_to_the_next_conduction_band_eV": 1.52, "hole_mass_mₑ": 2.8, "hole_masses_by_direction_mₑ": {"at 23° from [1−11]": 1.7, "at 9° from [111]": 2.5, "at 25° from [11−1]": 12}, "hole_density_of_states_mass_mₑ": 3.3, "effective_density_of_valence_states_at_300_K_per_cm3": 1.5e+20, "valence_top_at": "zone-boundary point k = (0.5, 0, 0.5)", "distance_to_the_next_valence_band_eV": 0.14}, "ground_state": {"method": "r²SCAN+rVV10", "program": "dft", "energy_above_hull_meV_per_atom": 160, "magnetic_order": "none"}, "notes_on_the_results": {"notes": ["Electrons, whose edge lies at the zone-boundary point k = (0, 0.5, 0.5): 5.73 mₑ at 7° from b, 21.8 at 9° from the normal to the bc plane and 290 normal to the ab plane, with a harmonic mean of 13.4. Their density-of-states mass, with all bands and valleys, is 11.1 mₑ. At the edge's own wavevector, the next band lies 1.85 eV higher. Among the states within 0.1 eV of the edge, that vertical distance falls to about 1.52 eV.", "HSE06 puts the conduction bottom at zone-boundary point k = (0, 0.5, 0), so the electrons' masses may differ from these.", "The remaining notes are on the crystal's structure and ground state.", "Its volume ends 8% smaller than in the measured structure from which it began. The calculation leaves out thermal and zero-point expansion."]}, "run_times": {"this_property": ["r²SCAN+rVV10 single point with band energies, 4 runs (48 atoms, 24 k-points): from 9 s (bands at 71 k-points) to 23 s (bands at 300 k-points) on 16 vCPUs (AMD EPYC), summing to 66 s.", "BoltzTraP2, band interpolation and Boltzmann transport (48 atoms, 4 bands, 331 irreducible k-points): 4 s on 4 vCPUs (Intel Xeon).", "Together these used 18 vCPU-minutes."]}}